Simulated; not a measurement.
{"formula": "C3H5N9O4", "space_group": "P2_1/m", "property": "spin–orbit splittings at the band edges", "method": {"name": "r²SCAN with spin–orbit coupling", "program": "dft", "known_error": "In our tests on 11 semiconductors with no atom heavier than tellurium, r²SCAN's split-off energies were typically 5% under the measured ones (in Carrier and Wei, arXiv:cond-mat/0403409), while its gaps are usually too narrow, and its spin splittings have had only one test against measurement (Sakano et al., arXiv:1205.3005)."}, "notes": ["The bands, and so the gap, were made self-consistent with spin–orbit coupling, with no atom moved.", "The crystal has an inversion, which with time reversal keeps every level twofold, so no band's spins are split.", "Coordinates of k are in the reciprocal axes of the conventional cell."], "caution": "The crystal's structure or ground state is in some doubt; see the notes after the results.", "values": {"r²SCAN_gap_without_the_coupling_eV": 1.79, "r²SCAN_gap_with_the_coupling_eV": 1.79, "valence_top_at": "zone-boundary point k = (0.5, 0, −0.5)", "conduction_bottom_at": "near k = (0.17, 0, −0.33)", "valence_spin_splitting_meV": 0, "valence_spin_splitting_coefficient_α_eV_Å": 0, "conduction_spin_splitting_meV": 0, "conduction_spin_splitting_coefficient_α_eV_Å": 0}, "structure": {"cell": {"a": 7.206, "b": 5.819, "c": 9.674, "beta": 108.26}, "sites": [["C", "2e", 0.1518, 0.25, 0.2389], ["C", "2e", 0.1755, 0.25, 0.4708], ["C", "2e", 0.7651, 0.25, 0.1557], ["H", "2e", 0.4906, 0.25, 0.5282], ["H", "2e", 0.4889, 0.25, 0.1592], ["H", "2e", 0.5181, 0.25, -0.0171], ["H", "2e", 0.7739, 0.25, 0.7215], ["H", "2e", 0.8508, 0.25, 0.5884], ["O", "2e", 0.1636, 0.25, 0.8187], ["O", "2e", 0.412, 0.25, 0.7361], ["O", "2e", 0.7315, 0.25, 0.6163], ["O", "2e", 0.7808, 0.25, 0.922], ["N", "2e", 0.0463, 0.25, 0.3338], ["N", "2e", 0.0665, 0.25, 0.0937], ["N", "2e", 0.1045, 0.25, 0.5829], ["N", "2e", 0.2335, 0.25, 0.716], ["N", "2e", 0.3406, 0.25, 0.3082], ["N", "2e", 0.3522, 0.25, 0.4505], ["N", "2e", 0.5746, 0.25, 0.0932], ["N", "2e", 0.8492, 0.25, 0.2964], ["N", "2e", 0.8783, 0.25, 0.0523]], "relaxed_in": "r²SCAN+rVV10", "starting_structure": "a measured one from the Crystallography Open Database"}, "ground_state": {"method": "r²SCAN+rVV10", "program": "dft", "energy_above_hull_meV_per_atom": 487, "magnetic_order": "none"}, "notes_on_the_results": {"notes": ["Without the coupling, neither edge is a threefold level that lies clear of the other bands, so no split-off energy is given.", "The remaining notes are on the crystal's structure and ground state.", "Its volume ends 7% smaller than in the measured structure from which it began. The calculation leaves out thermal and zero-point expansion.", "In our tests on crystals of molecules, so narrow a gap in r²SCAN+rVV10 was typically 25 to 40% narrower than HSE06's, which may itself be too narrow."]}, "run_times": {"this_property": ["r²SCAN single point (42 atoms, 24 k-points): 17 s on 4 vCPUs (Intel Xeon).", "r²SCAN single point (42 atoms, 96 k-points): 9 s on 16 vCPUs (AMD EPYC).", "r²SCAN single point with band energies, 2 runs (42 atoms, 24 k-points): 7 s (bands at 15 k-points) and 12 s (bands at 71 k-points) on 16 vCPUs (AMD EPYC).", "r²SCAN+SOC single point with band energies (42 atoms, 24 k-points, with a search for the band edges over many further k-points): 17 s on 16 vCPUs (Intel Xeon).", "Together these used 13 vCPU-minutes."]}}